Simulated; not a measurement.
{"formula": "La3Cu2Sn3", "space_group": "Cmcm", "property": "magnetic ground state among collinear orders", "method": {"name": "r²SCAN", "program": "dft", "known_error": "On metals with no moment on V to Ni or in an f shell in our tests, it told rightly whether a magnet has a net moment or is an antiferromagnet in 4 of 7, gave moments to 7 of 18 that have no magnetic order, and made weak magnets' moments several times too large. Its competing phases and elements may have used any of our builds. Put on one zero, their energies agreed within 0.13 meV per atom in nine of ten, but about one magnetic run in fifty ended in another state."}, "notes": ["The moments are spins alone, and a site's is that within a sphere whose radius is about 0.4 of its atom's shortest bond.", "A label such as La1 counts that element's sites, in the structure's order.", "The values with spin–orbit coupling rest on a further run, with no atom moved and the spins started along c. All the others leave it out.", "r²SCAN can give a metal moments that are too large, or that the real one lacks, and can choose the wrong order."], "caution": "Some of these results are doubtful; see the notes after them.", "structure": {"cell": {"a": 4.625, "b": 11.502, "c": 15.64}, "sites": [["La", "4c", 0, 0.1259, 0.25], ["La", "8f", 0, 0.4123, 0.1118], ["Cu", "8f", 0, 0.2904, 0.5964], ["Sn", "4c", 0, 0.8271, 0.25], ["Sn", "8f", 0, 0.1242, 0.0383]], "relaxed_in": "r²SCAN", "starting_structure": "a calculated one from the Alexandria database"}, "values": {"magnetic_order": "antiferromagnetic", "kind_of_order_is_decided_in_this_method": false, "net_moment_μB_per_formula_unit": 0.0, "site_moments_μB": {"La1": [0.18, -0.18], "La2": [0.09, -0.09]}, "with_spin_orbit": {"sizes_of_spin_moments_μB": {"La": 0.12}}, "without_it_on_the_same_k_points": {"sizes_of_spin_moments_μB": {"La": 0.12}}, "list_of_orders": [{"order": "the ground state's order (spins opposed in all of the La1–La1 pairs at 8.34 Å)", "energy_meV_per_magnetic_atom": -2.8}, {"order": "spins opposed in half of the La1–La1 pairs at 8.34 Å", "energy_meV_per_magnetic_atom": -2.7}, {"order": "parallel spins", "energy_meV_per_magnetic_atom": 0}, {"order": "no moments", "energy_meV_per_magnetic_atom": 95}]}, "ground_state": {"method": "r²SCAN", "program": "dft", "energy_above_hull_meV_per_atom": 49}, "notes_on_the_results": {"notes": ["By their coarse meshes of k-points, the list's energies can be several meV off.", "The magnetic order is undecided, since the lowest states are too close to rank with confidence. One of them has a net moment of 1.0 μB per formula unit, and the values are for another. Spins are parallel out to 6.20 Å, and opposed in all of the La1–La1 pairs at 8.34 Å and in all at 8.64 Å. The spins form alternating (001) layers, 7.8 Å apart.", "This is the lowest state found from ten collinear starts. The list's distances and energies, per magnetic atom, are from rougher runs with fewer k-points, on the structure relaxed from parallel spins. With the full k-points, and relaxed only where that promised a gain, this state lies 2.4 meV per magnetic atom below parallel spins. Relaxing this order promised next to no gain, so its structure is the one to which the parallel start relaxed. The atoms that count as magnetic here are 1/3 of the La."]}}